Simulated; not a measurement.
{"formula": "C6H6O4", "space_group": "P2_1/m", "property": "refractive index and optical absorption", "method": {"name": "r²SCAN+rVV10 by independent particles, moved to HSE06's gap, without excitons, local fields, phonons or spin–orbit coupling", "program": "dft", "known_error": "In our tests on three crystals of molecules or rare-gas atoms the refractive index was 6 to 9% too high, partly because their relaxed cells are denser than the measured ones."}, "notes": ["Local fields, which are strong in a molecule or a molecular ion, would lower the index most along its bonds, and can halve the birefringence, though they hardly changed a carbonate's.", "The onsets rest on HSE06's gap, which is too narrow in such crystals, and leave out excitons, which lower a real edge and so take back much of that error, or reverse it. In our two tests, that gap lay 0.3 and 0.4 eV above the measured edge of absorption.", "Coordinates of k are in the reciprocal axes of the conventional cell.", "The remaining notes are on the crystal's structure and ground state.", "In a crystal of molecules, the gap in r²SCAN+rVV10 was typically 35 to 45% narrower than by G₀W₀ in our tests."], "caution": "The crystal's structure or ground state is in some doubt; see the notes after the results.", "values": {"refractive_index_at_long_wavelengths": 1.64, "electronic_permittivity": 2.7, "refractive_index_at_589_nm": 1.66, "refractive_index_at_589_nm_by_polarisation": {"along b": 1.53, "at 38° from c": 1.66, "at 40° from a": 1.79}, "birefringence_at_long_wavelengths": 0.246, "birefringence_at_589_nm": 0.261, "abbe_number": 54, "onset_of_direct_absorption_at_1_per_μm_eV": 5.91, "onset_above_band_gap_eV": 0.16, "onset_of_direct_absorption_at_10_per_μm_eV": 6.59, "direct_absorption_at_589_nm_per_μm": 0, "efficiency_of_an_ideal_solar_cell_0.5_μm_thick_by_direct_absorption_percent": 0.0}, "structure": {"cell": {"a": 6.326, "b": 5.975, "c": 7.511, "beta": 91.73}, "sites": [["C", "2e", 0.0693, 0.25, 0.1972], ["C", "2e", 0.6952, 0.25, 0.4648], ["C", "2e", 0.7681, 0.25, 0.009], ["C", "2e", 0.835, 0.25, 0.1996], ["C", "4f", 0.2646, 0.5696, 0.6762], ["H", "2e", 0.5394, 0.25, 0.5219], ["H", "2e", 0.815, 0.25, 0.5721], ["H", "4f", 0.1588, 0.0673, 0.6392], ["H", "4f", 0.4088, 0.5055, 0.7406], ["O", "2e", 0.1346, 0.25, 0.023], ["O", "2e", 0.2019, 0.25, 0.3143], ["O", "2e", 0.5982, 0.25, 0.9356], ["O", "2e", 0.9455, 0.25, 0.9046]], "relaxed_in": "r²SCAN+rVV10", "starting_structure": "a measured one from the Crystallography Open Database"}, "ground_state": {"method": "r²SCAN+rVV10", "program": "dft", "energy_above_hull_meV_per_atom": 415, "magnetic_order": "none"}, "notes_on_the_results": {"notes": ["Every transition is moved up by 1.39 eV, which makes the least direct gap 5.74 eV, as in HSE06. That is also its band gap.", "The transition across r²SCAN+rVV10's least direct gap, at the zone-boundary point k = (0.5, 0, 0), is forbidden or nearly so: its Kane energy 2|p|²/m is under 0.01 eV. The first transition at that point whose mean Kane energy is 1 eV or more lies 1.94 eV higher.", "Some polarisation reaches 1 per μm at 5.89 eV, and at 6.34 eV all of them do, a spread of 0.45 eV.", "Up to 13 eV, the mean ε₂, smoothed, has peaks of 1.5 at 6.9 eV, 2.1 at 7.7 eV, 2.8 at 9.4 eV and 2.1 at 10.6 eV.", "The remaining notes are on the crystal's structure and ground state.", "Its volume ends 6% smaller than in the measured structure from which it began. The calculation leaves out thermal and zero-point expansion.", "Another structure of this formula, a measured one (COD 1515926) in space group P2_1, made of separate C₆H₆O₄ molecules whose atoms are bonded differently, lies 147 meV per atom below the crystal."]}, "run_times": {"this_property": ["HSE06 single point with band energies (32 atoms, 24 k-points, bands at 2 k-points): 70 s on 16 vCPUs (Intel Xeon).", "r²SCAN+rVV10 single point with independent-particle optics, 2 runs (32 atoms, 72 k-points): 13 s (1 k-point for the optics, 47 empty bands) and 2.2 min (73 empty bands) on 16 vCPUs.", "Together these used 58 vCPU-minutes."]}}